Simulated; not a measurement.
{"formula": "SrScAg2", "space_group": "P4/mmm", "property": "Bader charges", "method": {"name": "r²SCAN, with Bader's analysis of the density", "program": "our DFT code", "known_error": "In our tests on over 100 crystals, our DFT code's and VASP's mean charges of an element differed by 0.01 e in the median, and by about 0.3 e at most, in perchlorates, where our DFT code's match a calculation with all the electrons."}, "notes": ["A Bader charge is not an oxidation state: in a salt it's usually smaller, and in an alloy it also counts how the atoms share the space.", "Our own script averages the atoms' charges, and gives any maximum of the density on a bond between two like atoms of a non-metal or metalloid to those atoms.", "Electrons between the atoms, as in an electride, count as an atom's unless the density has a maximum there."], "values": {"mean_charges_e": {"Sr": 1.25, "Sc": 1.53, "Ag": -1.39}, "mean_basin_volumes_Å3": {"Sr": 20.9, "Sc": 12.7, "Ag": 31.6}}, "structure": {"cell": {"a": 3.599, "c": 7.473}, "sites": [["Sr", "1a", 0, 0, 0], ["Sc", "1b", 0, 0, 0.5], ["Ag", "2h", 0.5, 0.5, 0.3027]], "relaxed_in": "r²SCAN", "starting_structure": "a calculated one from the Alexandria database"}, "ground_state": {"method": "r²SCAN", "program": "our DFT code", "energy_above_hull_meV_per_atom": 70, "magnetic_order": "none"}, "run_times": {"this_property": ["Our DFT code, r²SCAN single point with Bader charges (4 atoms, 2,028 k-points): 21 s on 4 vCPUs (AMD EPYC)."]}}